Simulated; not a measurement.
{"step": "Al(CH3)F* → Al(CH3)* + F*", "face": "D0₂₃-ZrAl₃(110)", "about": "Part of a network of reactions for the thermal atomic layer deposition of ZrAl3 on itself. The slab was cut from the crystal at rev-vdW-DF2's lattice (a = 4.007, c = 17.296 Å), and is 8.6 Å thick, with its lowest 57% of atoms held and Al outermost. In rev-vdW-DF2 it had the lowest surface energy of 26 endings of 5 low-index faces that aren't polar, each in its smallest cell, at chemical potentials midway between those of the film's equilibria with its two neighbouring solids. In rev-vdW-DF2's tests of this slab with Cl, CO and an adatom, a finer k-mesh than the energies' moved an energy of adsorption by up to 0.03 eV (1.9%), a wider cell (where the site was the same) by 0.01 eV (0.7%), and more held layers by 0.05 eV (3.6%), where the percentages are of those energies' mean size. The film is taken to be this form of the crystal, though it may grow in another, or be amorphous.", "method": "Plane-wave PAW DFT in our DFT code. rev-vdW-DF2 made the structures and vibrations, from starts that learned potentials proposed, and r²SCAN+rVV10, optB88-vdW and RPBE are single points on those structures. optB88-vdW is close kin to rev-vdW-DF2, so their agreement shows little, and RPBE has no dispersion, so it binds large fragments too weakly. A star marks what is adsorbed. Each fragment is alone in its cell on a clean face, where a film that grows is crowded and rough. Energies are electronic, with no zero-point energy unless they say so. The slab is Al66Zr18, with its lowest 48 atoms held, in a cell of 1.47 nm² by 25 Å, with a dipole correction. Its k-mesh is 2×2 shifted for structures and 3×3 shifted for energies, which are extrapolated from a Gaussian smearing of 0.2 eV. Each energy had a search for lower electronic states. rev-vdW-DF2's also tested for a magnet, and the other methods have spin only where it found one. Wavenumbers are with the slab held still, so by the reduced mass the stretch of a bond to one of its atoms is too low, by up to about half where that atom is much the lighter. Reactants and products are each at their lowest found, and apart, from runs that aren't among those timed here. Atoms count as bonded within 1.22 times the sum of their covalent radii plus 0.1 Å, and hollows of different stacking aren't told apart.", "search": "The learned potential PET-MAD began 18 scans and 40 guesses with the bonds half made, and refined the lowest, which it also tried at 24 other places. Another learned potential climbed from 32 copies of the lowest tops. DFT tried 2 of the lowest paths, and a lower one may exist. Moves between sites and conformers are taken to be faster than the step. One calculator jumped between all these structures, which is the likely cause of any warning on its trajectory's energy.", "known_errors": ["Against 15 barriers of small molecules on Ru, Rh, Ir and NiAl, derived from measurements (three are those of functionals that match molecular beams, one of them RPBE), the mean absolute error was 0.41 eV (46% of the mean size) in rev-vdW-DF2, 0.50 (55%) in r²SCAN+rVV10, 0.35 (39%) in optB88-vdW and 0.16 (18%) in RPBE. On average rev-vdW-DF2 put the 7 from the gas 0.56 eV (77%) too low, the 5 splittings on the surface 0.29 eV (31%) too low and the 3 recombinations 0.28 eV (22%) too high. In rev-vdW-DF2, 29 differences between them of over 0.2 eV (0.87 on average) were 58% off, and 86% had the right sign. So rev-vdW-DF2 missed our pass mark (0.2 eV and 25%, with differences under 50% off and 85% right in sign). RPBE met it. Trends between faces are barely tested. No measured case had a halogen, a precursor or a large ligand, or was on Mo or a silicide.", "In all 26 whole reactions that were checked against tabulated enthalpies (of metal halides, carbonyls and RuO₄), all four methods put the way from the gaseous precursor to the film too far uphill, by a mean 1.6 to 1.9 eV a molecule (47% to 57% of the mean size). Their spread doesn't show this error, and how it's shared among the steps is unknown.", "A random 162 steps were searched again on PET-MAD alone, about three times as hard and from another seed. In rev-vdW-DF2 its top was over 0.1 eV lower (about 14% of a typical barrier) in 24, and that much higher in 11. Only 10 of the lower ones were converged saddles that lead to the products, and those were at most 0.5 eV lower.", "As a test of the program alone, VASP made r²SCAN+rVV10 single points on the same structures for 1099 steps of smaller fragments without spin. Its barriers differed from our DFT code's by a mean 0.004 eV (0.6% of their mean size), and by at most 0.03."], "outcome": "The top is a saddle that was converged on DFT's forces, with a negative curvature along its mode. DFT relaxations from its two sides gave the structures before and after it. Those could stop at 0.05 eV/Å, so either may be a shelf and no true minimum.", "top_above_the_reactants_eV": {"rev-vdW-DF2": 0.44, "r²SCAN+rVV10": 0.5, "optB88-vdW": 0.46, "RPBE": 0.38, "range": "0.12 eV, 27% of their mean size (0.06 eV without RPBE)"}, "reaction_energy_eV": {"rev-vdW-DF2": 0.18, "r²SCAN+rVV10": 0.12, "optB88-vdW": 0.22, "RPBE": 0.15, "range": "0.10 eV, 60% of their mean size (0.10 eV without RPBE)", "signs": "agree"}, "rates": {"about": "By transition-state theory, at kT/h over the highest in free energy of the top and the two sides, with no tunnelling, diffusion or count of equivalent paths. Where two fragments meet, a constant is per site, and is to be multiplied by both coverages. The adsorbate's atoms vibrate harmonically on a rigid slab, with imaginary modes and those under 50 cm⁻¹ raised to that, which understates the entropy of what is loosely bound.", "°C": [200, 300, 400], "forward": {"rev-vdW-DF2_zero_point_change_to_the_top_eV": -0.02, "rev-vdW-DF2_prefactor_over_the_top_at_300_°C_per_s": "1.1e+13", "log10_rate_constant_per_s": {"rev-vdW-DF2": [8.5, 9.3, 9.9], "r²SCAN+rVV10": [7.9, 8.8, 9.5], "optB88-vdW": [8.3, 9.2, 9.8], "RPBE": [9.1, 9.8, 10.3], "range": [1.2, 1.0, 0.8], "range_without_RPBE": [0.6, 0.5, 0.4]}}, "backward": {"rev-vdW-DF2_zero_point_change_to_the_top_eV": -0.01, "rev-vdW-DF2_prefactor_over_the_top_at_300_°C_per_s": "7.5e+12", "log10_rate_constant_per_s": {"rev-vdW-DF2": [10.2, 10.7, 11.0], "r²SCAN+rVV10": [8.9, 9.6, 10.1], "optB88-vdW": [10.4, 10.9, 11.2], "RPBE": [10.5, 10.9, 11.2], "range": [1.6, 1.3, 1.1], "range_without_RPBE": [1.5, 1.3, 1.1]}}}, "in_rev-vdW-DF2": {"apart": {"Al(CH3)F*": "Al to 4 Al and 1 Zr; F to 1 Al", "Al(CH3)*": "Al to 5 Al", "F*": "F to 2 Al"}, "along_the_path": {"before": {"eV_against_the_top_on_the_structures_mesh": -0.38, "parting_Al1–F6_Å": 1.88, "bonded": "Al to 3 Al and 1 Zr; F to 1 Al"}, "top": {"eV_against_the_top_on_the_structures_mesh": 0.0, "parting_Al1–F6_Å": 3.37, "bonded": "Al to 4 Al and 1 Zr; F to 1 Al"}, "after": {"eV_against_the_top_on_the_structures_mesh": -0.2, "parting_Al1–F6_Å": 3.9, "bonded": "Al to 4 Al and 1 Zr; F to 2 Al"}}, "at_the_top": {"bonds_to_the_slab_Å": {"Al1–Zr(s)": [2.7], "Al1–Al(s)": [2.83, 2.88, 3.05, 3.09], "F6–Al(s)": [1.73]}, "own_bonds_Å": {"Al1–C2": 1.96, "C2–H3": 1.1, "C2–H4": 1.1, "C2–H5": 1.1}, "bader_charge_e": -0.96, "bader_charges_e": {"Al1": 0.65, "C2": -0.74, "H3": 0.02, "H4": 0.01, "H5": 0.01, "F6": -0.92}, "work_function_eV": {"clean": 4.21, "with_it": 4.3}, "d_band_centre_of_the_bonded_atoms_when_clean_eV": 1.24, "largest_move_of_a_slab_atom_Å": 0.18, "wavenumbers_cm-1": "73i 34 67 76 108 114 164 209 502 620 633 639 1167 1391 1395 2931 3010 3016", "structure_Å": "Al1 0.00 0.00 1.18; C2 0.19 0.02 3.13; H3 -0.80 0.15 3.59; H4 0.63 -0.92 3.51; H5 0.83 0.85 3.46; F6 -3.33 -0.22 1.61; Zr(s) -0.36 -0.08 -1.49; Al(s) -0.90 2.48 0.03; Al(s) -2.82 0.48 0.11; Al(s) 2.31 -0.66 -0.31; Al(s) 0.22 -2.70 -0.30"}}, "run_times": ["a search for a fragment's poses with the learned potential PET-MAD (90 atoms): 546 s on 16 vCPUs (AMD EPYC).", "a search for a step's saddles with the learned potential PET-MAD (90 atoms): 778 s on 16 vCPUs (Intel Xeon).", "rev-vdW-DF2 search for a saddle and its ends in our DFT code, with the learned potential PET-MAD choosing the steps (90 atoms): 336 s on 16 vCPUs (AMD EPYC).", "rev-vdW-DF2 relaxation of a slab in our DFT code (84 atoms): 34 s on 16 vCPUs (Intel Xeon).", "rev-vdW-DF2 single point on a slab in our DFT code, with a search for lower electronic states, 3 runs (84 to 90 atoms): 63 to 553 s each on 16 vCPUs (AMD EPYC, Intel Xeon).", "r²SCAN+rVV10 single point on a slab in our DFT code, with a search for lower electronic states, 2 runs (84 to 90 atoms): 99 to 247 s each on 16 vCPUs (AMD EPYC, Intel Xeon).", "optB88-vdW single point on a slab in our DFT code, with a search for lower electronic states, 2 runs (84 to 90 atoms): 56 to 73 s each on 16 vCPUs (AMD EPYC, Intel Xeon).", "RPBE single point on a slab in our DFT code, with a search for lower electronic states, 2 runs (84 to 90 atoms): 31 to 75 s each on 16 vCPUs (AMD EPYC, Intel Xeon).", "searches for saddles and their ends with a learned potential, and not DFT (90 atoms): 23 s on one shared H100.", "rev-vdW-DF2 force constants of an adsorbate by finite differences in our DFT code (90 atoms): 405 s on 16 vCPUs (AMD EPYC)."]}